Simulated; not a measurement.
{"fragment": "Al(hfac)", "formula": "AlC5HO2F6", "abbreviations": {"hfac": "hexafluoroacetylacetonate, C5HO2F6"}, "face": "Ir(111)", "about": "Part of a network of reactions for the thermal atomic layer deposition of Ir on itself. The slab was cut from the crystal at rev-vdW-DF2's lattice (a = 3.859 Å), and is 11.1 Å thick, with its lowest 67% of atoms held. In rev-vdW-DF2's tests of this slab with Cl, CO and an adatom, a finer k-mesh than the energies' moved an energy of adsorption by up to 0.02 eV (1.0%), a wider cell (where the site was the same) by 0.05 eV (2.3%), and more held layers by 0.06 eV (2.9%), where the percentages are of those energies' mean size.", "method": "Plane-wave PAW DFT. rev-vdW-DF2 made the structures and vibrations, from starts that learned potentials proposed, and r²SCAN+rVV10, optB88-vdW and RPBE are single points on those structures. optB88-vdW is close kin to rev-vdW-DF2, so their agreement shows little, and RPBE has no dispersion, so it binds large fragments too weakly. A star marks what is adsorbed. Each fragment is alone in its cell on a clean face, where a film that grows is crowded and rough. Energies are electronic, with no zero-point energy unless they say so. The slab is Ir150, with its lowest 100 atoms held, in a cell of 1.61 nm² by 30 Å, with a dipole correction. Its k-mesh is 2×2 shifted for structures and 3×3 shifted for energies, which are extrapolated from a Gaussian smearing of 0.2 eV. Each energy had a search for lower electronic states. rev-vdW-DF2's also tested for a magnet, and the other methods have spin only where it found one. Free molecules and solids were relaxed in rev-vdW-DF2 too, in cells and meshes of their own, and each method has one cutoff for them and the slab. Atoms count as bonded within 1.22 times the sum of their covalent radii plus 0.1 Å, and hollows of different stacking aren't told apart. Wavenumbers are with the slab held still, so by the reduced mass the stretch of a bond to one of its atoms is too low, by up to about half where that atom is much the lighter.", "search": "The learned potential PET-MAD relaxed 112 starts, which were made by docking it at random sites. It then tried 96 changes to the lowest. Another learned potential relaxed 144 more starts. DFT relaxed 4 of the proposed structures.", "known_errors": ["Against 9 binding energies of H, O and small molecules on Ru, Rh and Ir, derived from measurements, the mean absolute error was 0.33 eV (29% of the mean size) in rev-vdW-DF2, 0.49 (43%) in r²SCAN+rVV10, 0.33 (29%) in optB88-vdW and 0.29 (25%) in RPBE. In rev-vdW-DF2, all of them were too strong. RPBE's error is mostly that of NH₃ and two alkanes, which it binds too weakly or not at all. In rev-vdW-DF2, 7 differences between them of over 0.2 eV (0.61 on average) were 25% off, and 100% had the right sign. So rev-vdW-DF2 missed our pass mark (0.2 eV and 25%, with differences under 50% off and 85% right in sign). Trends between faces are barely tested. No measured case had a halogen, a precursor or a large ligand, or was on Mo or a compound.", "In all 26 whole reactions that were checked against tabulated enthalpies (of metal halides, carbonyls and RuO₄), all four methods put the way from the gaseous precursor to the film too far uphill, by a mean 1.6 to 1.9 eV a molecule (47% to 57% of the mean size). Their spread doesn't show this error, and how it's shared among the steps is unknown.", "A random 75 early fragments were searched again, about three times as hard and from another seed. In rev-vdW-DF2 that found a state over 0.1 eV lower (3% of a mean formation energy) in 6 of them, by at most 0.8 eV. The larger ones among them had had about 50 to 65 starts on PET-MAD, where later ones have 112."], "first_starts_that_became_something_else_on_PET-MAD": {"Al(CF3C(O)CC(CF3)O)* + H*": 5, "Al(CF3C(O)CHC(CF)O)* + 2 F*": 4}, "formation_energy_eV": {"reaction": "Al(solid) + 2 H2O(g) + 5 CH4(g) + 6 HF(g) → Al(hfac)* + 14.5 H2(g)", "rev-vdW-DF2": 6.01, "r²SCAN+rVV10": 6.2, "optB88-vdW": 5.6, "RPBE": 9.68, "range": "4.08 eV, 59% of their mean size (0.60 eV without RPBE)", "signs": "agree"}, "in_rev-vdW-DF2": {"bonded": "Al to 3 Ir; O to 1 Ir; C to 1 Ir (×2)", "bonds_to_the_slab_Å": {"Al1–Ir(s)": [2.5, 2.55, 2.57], "O2–Ir(s)": [2.13], "C3–Ir(s)": [2.16], "C4–Ir(s)": [2.25]}, "own_bonds_Å": {"Al1–O2": 1.89, "O2–C3": 1.44, "C3–C4": 1.51, "C4–C6": 1.43, "Al1–O7": 1.83, "C6–O7": 1.29, "C6–C8": 1.54, "C8–F9": 1.35, "C8–F10": 1.35, "C8–F11": 1.35, "C3–C12": 1.54, "C12–F13": 1.37, "C12–F14": 1.35, "C12–F15": 1.35}, "bader_charge_e": 0.61, "bader_charges_e": {"Al1": 2.1, "O2": -1.14, "C3": 0.39, "C4": -0.09, "C6": 0.75, "O7": -1.27, "C8": 1.78, "F9": -0.64, "F10": -0.61, "F11": -0.63, "C12": 1.75, "F13": -0.62, "F14": -0.64, "F15": -0.64}, "work_function_eV": {"clean": 5.75, "with_it": 5.63}, "d_band_centre_of_the_bonded_atoms_when_clean_eV": -2.13, "largest_move_of_a_slab_atom_Å": 0.18, "wavenumbers_cm-1": "43 49 51 62 64 71 106 129 153 190 217 246 260 272 289 328 361 389 425 436 490 503 511 533 585 591 626 670 695 740 781 848 886 956 1014 1057 1084 1096 1120 1132 1180 1218 1381 1422 3043", "poses_and_their_eV_above_it_on_the_structures_mesh": [["Al to 3 Ir; O to 1 Ir; C to 1 Ir (×2)", 0.0], ["Al to 3 Ir", 0.03], ["Al to 3 Ir; C to 1 Ir; O to 1 Ir", 0.15]], "structure_Å": "Al1 0.00 0.00 1.96; O2 1.69 -0.83 2.04; C3 1.95 -2.25 2.09; C4 0.66 -3.01 2.26; H5 0.80 -4.07 2.49; C6 -0.46 -2.45 2.95; O7 -0.72 -1.20 3.15; C8 -1.48 -3.38 3.63; F9 -1.29 -4.67 3.31; F10 -1.35 -3.25 4.97; F11 -2.74 -3.04 3.30; C12 2.91 -2.48 3.27; F13 2.32 -2.08 4.43; F14 3.22 -3.78 3.40; F15 4.06 -1.78 3.14; Ir(s) -1.43 -0.58 0.00; Ir(s) 1.46 -0.55 -0.06; Ir(s) 0.00 1.81 0.14; Ir(s) 2.71 -2.89 0.17; Ir(s) -0.05 -2.98 0.13"}, "run_times": ["a search for a fragment's poses with the learned potential PET-MAD (165 atoms): 1,133 s on 16 vCPUs (AMD EPYC).", "relaxations with a learned potential, and not DFT (165 atoms): 36 s on one shared H100.", "rev-vdW-DF2 relaxation of a slab, 5 runs (150 to 165 atoms): 177 to 4,841 s each on 16 vCPUs (AMD EPYC, Intel Xeon).", "a run of the DFT code that needed more memory, 3 runs (150 to 165 atoms): 229 to 330 s each on 16 vCPUs (AMD EPYC).", "rev-vdW-DF2 single point on a slab, with a search for lower electronic states, 3 runs (150 to 165 atoms): 962 to 1,978 s each on 32 vCPUs (AMD EPYC, Intel Xeon).", "r²SCAN+rVV10 single point on a slab, with a search for lower electronic states, 2 runs (150 to 165 atoms): 475 to 2,651 s each on 16 vCPUs (AMD EPYC, Intel Xeon).", "optB88-vdW single point on a slab, with a search for lower electronic states, 2 runs (150 to 165 atoms): 189 to 230 s each on 16 vCPUs (AMD EPYC).", "RPBE single point on a slab, with a search for lower electronic states, 2 runs (150 to 165 atoms): 123 to 686 s each on 16 vCPUs (AMD EPYC, Intel Xeon).", "rev-vdW-DF2 single point on a slab, with a search for lower electronic states (150 atoms): 111 s on 16 vCPUs (AMD EPYC).", "rev-vdW-DF2 force constants of an adsorbate by finite differences in the DFT code, 3 runs (165 atoms): 2,000 to 3,109 s each on 16 vCPUs (AMD EPYC, Intel Xeon)."]}